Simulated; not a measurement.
{"formula": "Pd2OCl2", "space_group": "I4_1/amd", "property": "surface energy and band edges", "of": {"face": "(1 1 2)", "termination": "Cl, with half a plane of Pd at 0.32 Å and PdO at 1.99 Å beneath it as cut"}, "method": {"name": "r²SCAN on a slab, with HSE06 for the band edges that are marked so", "program": "dft", "known_error": "In our tests on ten faces, ionisation energies were on average 0.4 eV off in HSE06 and 0.8 in r²SCAN, and up to 1.1 and 1.7 too low (MgO), and seven faces' affinities 0.3 and 0.4 eV off on average, and up to 0.9 and 1.2; the surface energy is untested."}, "notes": ["The band edges are the crystal's own, and leave out the face's states in the gap.", "The cut isn't flat, but goes round some atoms.", "The cut breaks 3.3 Pd–Cl (2.34 Å) and 3.3 Pd–O (2.01 Å) bonds per nm², for the two new faces together.", "The slab is bare and stoichiometric. A learned potential (PET-OMat) chose its cut and starting positions, from which r²SCAN relaxed it, with its middle held. A reconstruction may have been missed."], "caution": "Some of these results are doubtful; see the notes after them.", "structure": {"origin_choice": 2, "cell": {"a": 6.368, "c": 9.879}, "sites": [["Pd", "8c", 0, 0, 0], ["O", "4a", 0, 0.75, 0.125], ["Cl", "8e", 0, 0.25, 0.1735]], "relaxed_in": "r²SCAN", "starting_structure": "a calculated one from the Materials Project", "slab": {"atoms": 60, "thickness_A": 20.0, "surface_cell": {"a": 6.68, "b": 9.01, "gamma": 90.0}}}, "values": {"surface_energy_J_per_m2": 0.64, "ionisation_energy_eV": 5.98, "electron_affinity_eV": 4.94, "ionisation_energy_hse06_eV": 6.49, "electron_affinity_hse06_eV": 4.0, "gap_at_face_eV": 0.43, "empty_surface_states_below_conduction_bottom_eV": 0.61, "tensile_surface_stress_averaged_over_directions_N_per_m": -0.4, "outer_atoms_move_out_from_slab_middle_A": {"Cl": {"least": -0.48, "greatest": 0.26}}}, "ground_state": {"method": "r²SCAN", "program": "dft", "energy_above_hull_meV_per_atom": 26, "magnetic_order": "none"}, "notes_on_the_results": {"notes": ["Relaxing moves Pd atoms by up to 1.2 Å, so the values are of a face that has rearranged, and may no longer end as it was cut.", "The remaining notes are on the crystal's structure and ground state.", "In our tests on compounds of Rh, Ir, Pd, Pt or Au with oxygen or a halogen, so narrow a gap in r²SCAN was typically 45 to 65% narrower than HSE06's, which may itself be too wide."]}, "run_times": {"this_property": ["The learned potential PET-OMat, first guess at the structure, which DFT may not use (10 atoms): 8 s on 4 vCPUs (Intel Xeon).", "The learned potential PET-OMat, screening and relaxations of candidate slabs, 4 runs (at most 128 atoms): from 81 s (1 face) to 9.2 min (12 faces) on 16 vCPUs, summing to 15 min.", "r²SCAN relaxation in a fixed cell, 8 runs (cell with vacuum): from 22 s (30 atoms, 9 k-points, 5 steps) to 2.3 min (80 atoms, 8 k-points, 6 steps) on 16 vCPUs (Intel Xeon), summing to 9.3 min.", "r²SCAN single point, 14 runs: from 17 s (60 atoms, 6 k-points, cell with vacuum) to 1.8 min (60 atoms, 20 k-points, cell with vacuum) on 16 vCPUs, summing to 12 min.", "r²SCAN single point, 8 runs: from 14 s (10 atoms, 80 k-points) to 83 s (40 atoms, 6 k-points, cell with vacuum) on 4 vCPUs (Intel Xeon), summing to 5.0 min.", "r²SCAN single point with band energies, 4 runs (cell with vacuum): from 78 s (40 atoms, 25 k-points, bands at 13 k-points) to 3.5 min (80 atoms, 15 k-points, bands at 17 k-points) on 16 vCPUs (Intel Xeon), summing to 7.9 min.", "r²SCAN single point with band energies (10 atoms, 75 k-points, bands at 1 k-point): 10 s on 4 vCPUs (Intel Xeon).", "HSE06 single point with band energies (10 atoms, 75 k-points, bands at 4 k-points): 30 s on 16 vCPUs (Intel Xeon).", "HSE06 single point, 4 runs (cell with vacuum): from 73 s (30 atoms, 9 k-points) to 6.2 min (60 atoms, 6 k-points) on 16 vCPUs (Intel Xeon), summing to 11 min.", "Together these used 15 vCPU-hours.", "These runs were for 5 cuts of its faces together."]}}